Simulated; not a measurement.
{"formula": "CaPdSn", "space_group": "Pnma", "property": "surface energy and work function", "of": {"face": "(1 0 1)", "termination": "Ca, with Pd at 0.11 Å, Ca at 0.21 Å and Sn at 0.46 Å beneath it as cut"}, "method": {"name": "r²SCAN on a slab", "program": "dft", "known_error": "In our r²SCAN tests, work functions were 0.2 eV too low on average and up to 0.7 (37 faces of 16 crystals), and five elements' mean surface energies within 21% of measurement; compounds' are untested."}, "notes": ["The surface stress is rough: in our test on one face of a metal, it went from 0.8 to 1.9 N/m with the mesh and the thickness.", "The cut breaks 11.9 Ca–Ca (3.80 to 3.81 Å), 11.9 Ca–Pd (3.08 to 3.33 Å), 11.9 Ca–Sn (3.32 to 3.38 Å) and 4.0 Pd–Sn (2.72 Å) bonds per nm², for the two new faces together.", "The slab is bare and stoichiometric. A learned potential (PET-OMat) chose its cut and starting positions, from which r²SCAN relaxed it. A reconstruction may have been missed, and no other thickness was tried.", "The values leave out spin–orbit coupling."], "caution": "The crystal's structure or ground state is in some doubt; see the notes after the results.", "structure": {"cell": {"a": 7.36, "b": 4.637, "c": 7.967}, "sites": [["Ca", "4c", 0.0192, 0.25, 0.1884], ["Pd", "4c", 0.2933, 0.25, 0.8961], ["Sn", "4c", 0.1699, 0.25, 0.575]], "relaxed_in": "r²SCAN", "starting_structure": "a calculated one from the Materials Project", "slab": {"atoms": 24, "thickness_A": 10.8, "surface_cell": {"a": 4.64, "b": 10.85, "gamma": 90.0}}}, "values": {"surface_energy_J_per_m2": 0.76, "work_function_eV": 3.03, "tensile_surface_stress_averaged_over_directions_N_per_m": 0.5, "outer_atoms_move_out_from_slab_middle_A": {"Ca": -0.09}}, "ground_state": {"method": "r²SCAN", "program": "dft", "energy_above_hull_meV_per_atom": 0, "magnetic_order": "none"}, "notes_on_the_results": {"notes": ["The remaining notes are on the crystal's structure and ground state.", "Learned potentials relaxed some other structures of this formula and put them higher, and DFT didn't calculate them, so one may still be lower."]}, "run_times": {"this_property": ["The learned potential PET-OMat, first guess at the structure, which DFT may not use (12 atoms): 8 s on 4 vCPUs (Intel Xeon).", "The learned potential PET-OMat, screening and relaxations of candidate slabs, 3 runs (at most 112 atoms): from 46 s (1 face) to 3.0 min (14 faces) on 16 vCPUs, summing to 4.7 min.", "r²SCAN relaxation in a fixed cell (24 atoms, 32 k-points, cell with vacuum, 5 steps): 1.7 min on 4 vCPUs (Intel Xeon 6975P-C).", "r²SCAN relaxation in a fixed cell, 2 runs (24 atoms, 40 k-points, cell with vacuum): 31 s (4 steps) and 39 s (5 steps) on 16 vCPUs (AMD EPYC).", "r²SCAN single point, 2 runs: 88 s (12 atoms, 720 k-points) and 3.0 min (24 atoms, 60 k-points, cell with vacuum) on 4 vCPUs (Intel Xeon).", "r²SCAN single point, 4 runs: from 18 s (12 atoms, 756 k-points) to 91 s (24 atoms, 96 k-points, cell with vacuum) on 16 vCPUs (AMD EPYC), summing to 2.7 min.", "Together these used 2.7 vCPU-hours.", "These runs were for 3 cuts of its faces together."]}}